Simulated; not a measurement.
{"formula": "NiGa3", "space_group": "Cmcm", "property": "optical response and colour of a metal", "method": {"name": "r²SCAN", "program": "dft", "known_error": "In our tests on 21 metals, its reflectance near 633 nm missed the measured one by 4 percentage points in the median, but by 19 to 28 in copper, TiN and AuAl₂, and in an earlier test by 38 in VN."}, "notes": ["The spectrum is that of independent particles, without local fields or spin–orbit coupling. The free electrons' damping isn't calculated, but taken as 0.1 eV. The transitions between bands are smeared by 0.1 eV, and their lifetimes, which would smooth peaks and dips, are left out.", "A reflectance is a flat surface's at normal incidence, and the colour is that of its mirror reflection in daylight. They and ε are means over polarisations. The film is free-standing and has that mean ε, and the sunlight is AM1.5G. The sphere is far smaller than the wavelength, and a value for a range is a mean over photon energy. The dip is the lowest clear local minimum from 390 to 750 nm, and its place is only rough.", "The lowest plasmon is taken as the first energy at which ε₁ rises through zero with an ε₂ under 2, or under 5 if that zero is sharp. The strongest peak of energy loss can lie far higher. Over 8 eV ε₁ often grazes zero, so the plasmon can be many eV wide, and another zero could have counted. Its energy hasn't been tested against measurement."], "caution": "The crystal's structure or ground state is in some doubt; see the notes after the results.", "structure": {"cell": {"a": 3.622, "b": 8.513, "c": 7.647}, "sites": [["Ni", "4c", 0, 0.2173, 0.25], ["Ga", "4c", 0, 0.9322, 0.25], ["Ga", "8f", 0, 0.3564, 0.5448]], "relaxed_in": "r²SCAN", "starting_structure": "a calculated one from the Alexandria database"}, "values": {"unscreened_plasma_energy_of_free_electrons_eV": 5.91, "least_unscreened_plasma_energy_over_polarisations_eV": 5.42, "polarisation_of_plasmon_and_onset": "along a", "lowest_plasmon_eV": 15.03, "interband_onset_eV": null, "reflectance_percent": {"450 nm": 65, "550 nm": 65, "633 nm": 66, "650 nm": 66}, "permittivity_at_633_nm": {"ε1": -6.8, "ε2": 37}, "dip_in_reflectance": {"wavelength_nm": 400, "reflectance_percent": 62}, "interband_ε2": {"0.5 eV": 44, "0.75 eV": 49, "1 eV": 48, "1.25 eV": 50, "1.5 eV": 42, "2 eV": 35, "3 eV": 21, "5 eV": 7.4}, "plasmonic_quality_−ε1/ε2_at_633_nm": 0.19, "colour_CIELAB": {"L*": 85, "a*": 0, "b*": 1, "C*": 1}, "sunlight_absorbed_by_an_opaque_piece_percent": 33, "daylight_through_a_10_nm_film_percent": 12, "width_of_hyperbolic_range_eV": 0.0, "absorption_of_a_small_sphere_in_water_um2_per_um3": {"400 to 700 nm": 9.6, "700 to 1350 nm": 3.2}, "mean_interband_ε2_from_800_to_2500_nm": 47}, "ground_state": {"method": "r²SCAN", "program": "dft", "energy_above_hull_meV_per_atom": 84, "magnetic_order": "none"}, "notes_on_the_results": {"notes": ["The free electrons' plasma energy is 5.91 eV (6.6 along a, 5.4 along b and 5.6 along c). The plasmon is given for light polarised along a, where the crystal conducts best. With the transitions between bands, the lowest plasmon lies at 15.03 eV, where that polarisation's ε₁ rises through zero and ε₂, with the free electrons' part, is 0.37.", "Up to 8 eV, the mean ε₂ of the transitions between bands has a local peak of 52 at 0.9 eV. For light polarised along a, the ε₂ of the transitions between bands is already over 1 at 0.3 eV, the lowest energy that is looked at, so no onset is given. A clear window, in which it stays under 1 just above the plasmon, is looked for only where the plasmon lies under 5 eV.", "At 633 nm, depending on the polarisation, it reflects 68% along a, 68% along b and 62% along c, a contrast of 6 points.", "The absorption of a small sphere of it in water has no strong, clear peak between 0.5 and 5 eV, but rises to 50 μm² per μm³ by 5 eV. The sphere's plasmon needs ε₁ near −3.5 and a small ε₂.", "From 0.72 eV to 1.38 eV, ε₁ is negative for one polarisation and positive for another, and that is the widest of several such stretches. But to count as hyperbolic it has to be larger in size than ε₂ in both, and no such range is 0.05 eV wide. Within that stretch it comes nearest at 1.10 eV, where ε is −12 + 52i along a, 11 + 53i along b and −0.26 + 47i along c.", "The remaining notes are on the crystal's structure and ground state.", "Another structure of this formula, one built by analogy with a form of NiAl₃, in space group Pnma, lies 14 meV per atom below the crystal."]}, "run_times": {"this_property": ["r²SCAN single point with independent-particle optics (8 atoms, 576 k-points, 144-point k-mesh for the optics, 105 bands, k·p interpolation between the k-points): 88 s on 4 vCPUs (AMD EPYC)."]}}